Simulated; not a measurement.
{"formula": "Na2Mn2TaSe6", "space_group": "C2/m", "property": "orbital make-up of the electronic states", "method": {"name": "r²SCAN, with Löwdin's projections of the states", "program": "our DFT code", "known_error": "In our tests on 61 crystals, our DFT code and VASP agreed within 0.05 eV on a centre and 1 point on a share nine times in ten, but another choice of orbitals often changes a share by 10 to 60% of itself, and typically moves a centre by 0.1 eV, or by 0.3 for an early metal's d and 0.7 for a metal's p."}, "notes": ["Our DFT code projects the states on free atoms' orbitals, made orthogonal by Löwdin's method, and our own script averages over energy, so counts and shares are approximate.", "A shell's centre is the mean energy of the middle 80% of its filled states, over all its element's atoms, and its marks are the means around their 10% and 90% points. Its count includes its share of the bonds, so a formally empty shell has one too.", "Energies are from the Fermi level, and states are counted down to −12 eV, or −17 for Ta 5d and Se 4p. A shell may have gaps between its marks, so its centre is a mean and needn't be a level. Weight in a distant band can pull a mark far out, and the centre too.", "Densities of states are of both spins, and are converged to about 5%, except beside narrow peaks and in dips. Those at the Fermi level are averaged over about 0.1 eV, so beside a steep edge they take in its tail.", "The rest of the states lies in shells that aren't named, such as most elements' outer s, or in no orbital, as between the atoms. Most metals' empty p shells aren't projected on, so their neighbours' counts and shares take in part of that weight.", "These states are calculated without spin–orbit coupling, which would split Se 4p and Ta 5d.", "The remaining notes are on the crystal's structure and ground state.", "r²SCAN can give a metal moments that are too large, or that the real one lacks, and can choose the wrong order."], "caution": "The crystal's structure or ground state is in some doubt; see the notes after the results.", "values": {"filled_shells": {"Mn 3d": {"electrons_per_atom": 5.3, "centre_eV": -3.34, "lower_mark_eV": -4.5, "upper_mark_eV": -1.5}, "Ta 5d": {"electrons_per_atom": 3.5, "centre_eV": null, "lower_mark_eV": null, "upper_mark_eV": -1.7}, "Se 4p": {"electrons_per_atom": 4.8, "centre_eV": -3.01, "lower_mark_eV": -4.9, "upper_mark_eV": -1.1}}, "states_at_the_fermi_level_per_eV_per_atom": 0.14, "mean_states_per_eV_per_atom_in_ranges_from_the_fermi_level": {"−1.5 to 0 eV": 0.34, "−0.3 to 0 eV": 0.29, "0 to 0.3 eV": 0.3, "0 to 1.5 eV": 0.42}, "shares_at_the_fermi_level_percent": {"Se 4p": 63, "Mn 3d": 25, "Ta 5d": 9, "the rest": 4}, "states_at_the_fermi_level_per_eV_per_atom_of_its_element": {"Mn 3d": 0.2, "Ta 5d": 0.14, "Se 4p": 0.17}}, "structure": {"cell": {"a": 6.688, "b": 11.063, "c": 7.392, "beta": 108.69}, "sites": [["Na", "4g", 0, 0.1683, 0], ["Mn", "4h", 0, 0.3322, 0.5], ["Ta", "2c", 0, 0, 0.5], ["Se", "4i", 0.2589, 0, 0.2962], ["Se", "8j", 0.2286, 0.1631, 0.7141]], "relaxed_in": "r²SCAN", "starting_structure": "a calculated one from the Alexandria database"}, "ground_state": {"method": "r²SCAN", "program": "our DFT code", "energy_above_hull_meV_per_atom": 24, "magnetic_order": "antiferromagnetic"}, "notes_on_the_results": {"notes": ["Part of Ta 5d lies far down, among the s bands, which pull its lower mark down to −9.7 eV, and can pull its centre too, which comes out at −3.98 eV, so neither is given as a value.", "Within 1.5 eV of the Fermi level the density of states, per eV and atom and averaged over about 0.1 eV, is highest (0.85) at +1.00 eV. It stays above half of that from +0.73 to +1.38 eV. Within 1.5 eV of the Fermi level it is lowest (0.021) at +0.45 eV.", "The remaining notes are on the crystal's structure and ground state.", "In its magnetic order, a distortion strains the crystal by up to 0.3% and shifts atoms by up to 0.01 Å, which is averaged out in the structure that is given.", "The ground state's bands, in r²SCAN, touch or overlap only slightly, and that functional can close a real gap."]}, "run_times": {"this_property": ["Our DFT code, r²SCAN single point with density of states (22 atoms, 120 k-points, 660-point k-mesh for the density of states, spin-polarised): 6.8 min on 16 vCPUs (Intel Xeon)."]}}